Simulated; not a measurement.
{"formula": "Ti2PtZn2", "space_group": "I4/mmm", "property": "plasma frequency and Fermi velocity", "method": {"name": "r²SCAN", "program": "The DFT code and BoltzTraP2 26.3.1", "known_error": "In our tests on 28 metals, its plasma frequencies missed the measured ones by 13% in the median and were mostly too high, most of all in the magnets Fe and FeSn, at 1.7 and 2.6 times the measured."}, "notes": ["BoltzTraP2 interpolated the bands from 273 irreducible k-points. The sums over the Fermi surface are at 300 K, without spin–orbit coupling. The plasma frequency is Drude's, unscreened. All electrons are taken to have one mean free path λ, which isn't calculated. Correlations that make electrons heavier are left out.", "These are the figures of the magnetic order that is given, and can change much with that order.", "The remaining notes are on the crystal's structure and ground state.", "r²SCAN can give a metal moments that are too large, or that the real one lacks, and can choose the wrong order."], "values": {"plasma_frequency_eV": 4.75, "rms_fermi_velocity_1e5_m_per_s": 5.59, "resistivity_times_mean_free_path_1e-16_ohm_m2": 12.5, "lowest_plasma_frequency_eV": 4.7, "highest_plasma_frequency_eV": 4.86, "resistivity_times_mean_free_path_along_best_axis_1e-16_ohm_m2": 11.6, "resistivity_times_mean_free_path_along_worst_axis_1e-16_ohm_m2": 13.0}, "structure": {"cell": {"a": 2.823, "c": 18.954}, "sites": [["Ti", "4e", 0, 0, 0.3988], ["Pt", "2a", 0, 0, 0], ["Zn", "4e", 0, 0, 0.2042]], "relaxed_in": "r²SCAN", "starting_structure": "a calculated one from the Alexandria database"}, "ground_state": {"method": "r²SCAN", "program": "dft", "energy_above_hull_meV_per_atom": 73, "magnetic_order": "antiferromagnetic"}, "notes_on_the_results": {"notes": ["The plasma frequency is 4.70 eV in the ab plane and 4.86 along c, with a root mean square of 4.75. On their own k-mesh, these sums have 0.42 states per eV and atom at the Fermi level.", "The resistivity times λ is 13.0 × 10⁻¹⁶ Ω m² in the ab plane and 11.6 along c, with a harmonic mean of 12.5."]}, "run_times": {"this_property": ["r²SCAN single point with band energies (5 atoms, 1,152 k-points, bands at 106 k-points, spin-polarised): 35 s on 4 vCPUs (AMD EPYC).", "r²SCAN single point with band energies, 2 runs (5 atoms, 1,152 k-points, spin-polarised): 14 s (bands at 273 k-points) and 20 s (bands at 320 k-points) on 16 vCPUs (AMD EPYC).", "BoltzTraP2, band interpolation and Boltzmann transport, 2 runs (5 atoms): 8 s (10 bands, 106 irreducible k-points) and 8 s (8 bands, 273 irreducible k-points) on 4 vCPUs (AMD EPYC).", "Together these used 12 vCPU-minutes."]}}